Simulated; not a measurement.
{"formula": "La2Y3S4", "space_group": "C2/m", "property": "Bader charges", "method": {"name": "r²SCAN, with Bader's analysis of the density", "program": "our DFT code", "known_error": "In our tests on over 100 crystals, our DFT code's and VASP's mean charges of an element differed by 0.01 e in the median, and by about 0.3 e at most, in perchlorates, where our DFT code's match a calculation with all the electrons."}, "notes": ["Sites are numbered by element in the order of the structure's list, and are given only where an element's atoms differ by 0.05 e or more.", "A Bader charge is not an oxidation state: in a salt it's usually smaller, and in an alloy it also counts how the atoms share the space.", "Our own script averages the atoms' charges, and gives any maximum of the density on a bond between two like atoms of a non-metal or metalloid to those atoms.", "Electrons between the atoms, as in an electride, count as an atom's unless the density has a maximum there."], "values": {"mean_charges_e": {"La": 1.15, "Y": 1.47, "S": -1.68}, "charges_of_unlike_sites_e": {"Y1": 1.78, "Y2": 1.32}, "mean_basin_volumes_Å3": {"La": 27.7, "Y": 19.3, "S": 27.2}}, "structure": {"cell": {"a": 13.026, "b": 3.931, "c": 9.852, "beta": 118.12}, "sites": [["La", "4i", 0.4004, 0, 0.5913], ["Y", "2a", 0, 0, 0], ["Y", "4i", 0.2055, 0, 0.8072], ["S", "4i", 0.1955, 0, 0.2842], ["S", "4i", 0.3954, 0, 0.0925]], "relaxed_in": "r²SCAN", "starting_structure": "a calculated one from the Alexandria database"}, "ground_state": {"method": "r²SCAN", "program": "our DFT code", "energy_above_hull_meV_per_atom": 51, "magnetic_order": "none"}, "run_times": {"this_property": ["Our DFT code, r²SCAN single point with Bader charges (9 atoms, 432 k-points): 10 s on 16 vCPUs (AMD EPYC)."]}}